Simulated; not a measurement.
{"material": "amorphous MgAl₂O₄", "defect": "interstitial N", "method": "These results are calculated by density functional theory, in the hybrid HSE06 unless a key names another functional. The film is modelled by 6 periodic cells, with no surface, which were chosen from 8 for a low energy and a wide gap. First the learned potential PET-MAD-S 1.6 quenched them from the melt at about 60 K/ps, with springs to keep hot anions from pairing. r²SCAN then aged each by keeping whichever of over 100 local disturbances lowered it, and r²SCAN+rVV10 relaxed it to zero stress. Plain r²SCAN then relaxed its atoms once more. Each site is a random hollow of a cell. The film only relaxes about the defect, and isn't melted or annealed with it, so an impurity that was there during growth may be bonded otherwise. The search can move the defect by a bond or more, and to another place at each charge. Our plane-wave PAW DFT code relaxed each charge at fixed volume and spin, first in r²SCAN (500 eV) from distorted starts and from the neighbouring charges' structures, and then in HSE06 (450 eV) from the best of those, at the k-point (¼, ¼, ¼), with Γ too for the band edges. Spin–orbit coupling and zero-point motion are left out. Charged cells have Kumagai and Oba's correction, and vertical levels that of Gake et al., both in our own code, with the film's dielectric constants from perturbation theory in r²SCAN, at Γ in one to three of its cells.", "known_error": "In our tests, mostly on vacancies, H and main-group guests in oxides and nitrides, a site's thermodynamic level in HSE06 moved by 0.05 eV in VASP at the same structures (root mean square), by 0.2 in a cell four times as large, and by 0.2 with 60% more starts, which moved a mean of six sites by 0.1. Most hardly moved, and a few by 1 eV or more. Those starts moved HSE06's vertical levels by 0.4 eV, and formation energies in both HSE06 and r²SCAN by 0.2, apart from two sites in Si₃N₄. Where we compared them, HSE06's gaps of such cells lay from about 1.5 eV under measured ones (SiO₂ and AlN) to about 1 over (Nb₂O₅), so whether a level near an edge is in a real film's gap isn't settled.", "check_against_measurements": "In HSE06, eleven vertical levels in amorphous oxides were 0.9 eV from measured absorption, photoemission and detrapping energies (root mean square), which misses our bar of 0.6, though an absorption also has the attraction that these leave out. The error in a change was 1.2 eV, against 2.1 for predicting none. HSE06's thermodynamic levels in two silicate glasses failed against redox potentials in melts: under 80% of pairs were in order, and changes were worse than predicting none. A melt compensates each charge and these cells don't, and the errors follow the defect's charge, by about 1 eV for each unit.", "definitions": "A level is the Fermi level at which two relaxed charges are equal in energy, whatever barrier lies between them. A vertical level keeps the atoms of its first charge, and has no attraction between electron and hole. Each method's edges are its own highest filled and lowest empty levels of the same cell with nothing added. They can be tail states, and they and the film's own traps can lie on the miscoordinated atoms that a fast quench leaves. U is the level at which a charge gains an electron less that at which it loses one. It is given only at sites where every carrier is on or beside the defect, so its mean needn't be the difference of the mean levels. A carrier counts as spread if under about half of it lies in a sphere of 15 atoms' volume. So small a cell can't hold a shallow, hydrogen-like state. A state with no unpaired electron is spin-restricted. Each method has its own state of each charge, which is the lowest that it found, except that one with a spread carrier has to be 0.7 eV lower to count, and one with a carrier trapped elsewhere 0.5 eV. Charges that weren't tried can be lower, as the film itself can trap further carriers. A bond is any contact within 0.45 Å of the covalent radii's sum that no third atom bridges at over 80°. Formation energies have the Fermi level at the method's own valence edge, and exchange atoms with N₂ molecules. They leave out what the glass itself gained, where undoing the defect shows a gain. An atom's spin or share is that in its Voronoi cell.", "charges_tried": ["+1", "0", "−1", "−2", "−3"], "site": "6 of 6", "place_angstrom": [4.92, 8.51, 8.59], "the_host_cells_atoms_by_number_of_bonds_in_r2scan": {"Al": {"4": 23, "5": 6, "6": 1}, "Mg": {"4": 3, "5": 10, "6": 2}, "O": {"2": 1, "3": 36, "4": 23}}, "structure_before_relaxing_made_from_the_r2scan_host": {"lattice_angstrom": [[10.777, 0.455, 0.009], [0.46, 10.719, 0.26], [0.009, 0.255, 10.437]], "positions_angstrom": {"Al1": [5.58, 5.84, 9.17], "Al2": [3.42, 5.68, 2.55], "Al3": [3.19, 7.6, 10.4], "Al4": [10.91, 7.43, 4.45], "Al5": [8.45, 6.9, 9.33], "Al6": [9.54, 1.16, 0.2], "Al7": [2.92, 4.73, 9.94], "Al8": [7.82, 10.44, 2.09], "Al9": [3.44, 0.63, 5.79], "Al10": [1.06, 5.34, 6.93], "Al11": [5.1, 0.59, 8.4], "Al12": [5.46, 10.96, 3.28], "Al13": [1.21, 2.28, 7.05], "Al14": [6.69, 5.85, 2.71], "Al15": [5.14, 2.85, 4.36], "Al16": [1.05, 9.65, 5.52], "Al17": [4.01, 3.77, 7.15], "Al18": [10.53, 1.83, 4.26], "Al19": [8.96, 7.82, 1.98], "Al20": [1.14, 8.8, 1.33], "Al21": [8.56, 9.92, 9.48], "Al22": [2.88, 5.2, 4.97], "Al23": [10.39, 8.37, 7.39], "Al24": [2.62, 1.91, 9.52], "Al25": [9.21, 4.4, 7.42], "Al26": [1.63, 0.43, 1.91], "Al27": [6.62, 8.29, 3.85], "Al28": [11.25, 3.87, 10.9], "Al29": [7.09, 1.99, 6.51], "Al30": [5.28, 3.91, 1.31], "Mg31": [6.42, 8.4, 0.44], "Mg32": [6.76, 9.64, 7.0], "Mg33": [8.61, 10.13, 4.85], "Mg34": [3.24, 8.6, 4.04], "Mg35": [9.54, 4.7, 3.35], "Mg36": [6.44, 4.97, 5.8], "Mg37": [7.59, 2.41, 3.0], "Mg38": [1.14, 10.15, 9.04], "Mg39": [9.51, 1.0, 7.07], "Mg40": [8.37, 6.99, 5.31], "Mg41": [8.75, 4.52, 0.59], "Mg42": [4.3, 10.02, 1.06], "Mg43": [0.45, 5.89, 0.9], "Mg44": [6.89, 3.56, 8.7], "Mg45": [2.75, 2.63, 2.42], "O46": [10.46, 10.87, 4.7], "O47": [2.54, 9.39, 2.22], "O48": [1.3, 1.29, 8.51], "O49": [1.77, 8.66, 10.11], "O50": [1.33, 8.23, 4.53], "O51": [3.48, 6.61, 4.06], "O52": [3.31, 3.4, 8.81], "O53": [2.79, 4.26, 3.44], "O54": [5.02, 10.57, 7.17], "O55": [6.17, 4.46, 10.26], "O56": [7.74, 4.51, 2.29], "O57": [11.22, 9.96, 7.28], "O58": [10.61, 4.61, 1.73], "O59": [6.79, 0.56, 3.42], "O60": [9.0, 8.45, 8.53], "O61": [0.23, 3.79, 7.29], "O62": [2.77, 5.04, 6.8], "O63": [7.05, 7.43, 2.1], "O64": [9.5, 6.68, 3.57], "O65": [8.37, 9.09, 3.19], "O66": [1.2, 4.74, 10.0], "O67": [4.53, 8.32, 0.25], "O68": [2.71, 10.2, 5.5], "O69": [9.26, 2.89, 3.88], "O70": [8.2, 11.1, 6.63], "O71": [6.72, 2.97, 5.14], "O72": [2.91, 2.23, 6.52], "O73": [7.25, 8.64, 5.49], "O74": [3.59, 3.76, 0.94], "O75": [3.87, 0.73, 9.61], "O76": [3.85, 6.18, 9.47], "O77": [6.9, 10.19, 9.01], "O78": [8.41, 9.19, 0.7], "O79": [9.37, 0.44, 9.09], "O80": [1.0, 5.57, 5.15], "O81": [8.39, 5.31, 6.21], "O82": [0.62, 10.52, 1.11], "O83": [8.37, 2.8, 7.48], "O84": [9.88, 8.12, 5.76], "O85": [5.13, 9.24, 3.8], "O86": [0.14, 1.45, 6.0], "O87": [4.4, 1.28, 4.47], "O88": [6.14, 10.24, 1.61], "O89": [1.12, 1.51, 3.17], "O90": [9.79, 3.11, 10.33], "O91": [4.51, 4.16, 5.38], "O92": [5.55, 2.85, 2.65], "O93": [8.17, 1.18, 1.26], "O94": [6.62, 6.41, 4.37], "O95": [2.45, 6.37, 1.26], "O96": [9.14, 6.56, 0.51], "O97": [6.7, 7.16, 9.39], "O98": [1.72, 1.91, 0.62], "O99": [0.48, 6.57, 7.94], "O100": [3.46, 0.77, 2.1], "O101": [5.12, 5.5, 2.06], "O102": [5.79, 2.13, 7.78], "O103": [8.58, 5.16, 8.91], "O104": [5.59, 4.83, 7.69], "O105": [10.78, 8.09, 1.86], "N106": [4.92, 8.51, 8.59]}}, "gap_in_hse06_ev": 5.0, "gap_in_r2scan_ev": 3.91, "levels": [{"charges": "+1/0", "above_valence_edge_in_hse06_ev": 2.22, "below_conduction_edge_in_hse06_ev": 2.78, "above_valence_edge_in_r2scan_ev": 1.34}, {"charges": "0/−1", "above_valence_edge_in_hse06_ev": 2.63, "below_conduction_edge_in_hse06_ev": 2.38, "above_valence_edge_in_r2scan_ev": 1.67}, {"charges": "−1/−2", "above_valence_edge_in_hse06_ev": 2.43, "below_conduction_edge_in_hse06_ev": 2.57, "above_valence_edge_in_r2scan_ev": 1.53}, {"charges": "−2/−3", "above_valence_edge_in_hse06_ev": 3.8, "below_conduction_edge_in_hse06_ev": 1.21, "above_valence_edge_in_r2scan_ev": 2.97}, {"charges": "0/−2", "above_valence_edge_in_hse06_ev": 2.53, "below_conduction_edge_in_hse06_ev": 2.47, "above_valence_edge_in_r2scan_ev": 1.6}], "vertical_levels": [{"from_charge": "+1", "to_charge": "0", "above_valence_edge_in_hse06_ev": 4.17, "below_conduction_edge_in_hse06_ev": 0.84}, {"from_charge": "0", "to_charge": "+1", "above_valence_edge_in_hse06_ev": 0.18, "below_conduction_edge_in_hse06_ev": 4.83}, {"from_charge": "0", "to_charge": "−1", "above_valence_edge_in_hse06_ev": 5.37, "below_conduction_edge_in_hse06_ev": -0.37, "notes_on_hse06": ["Here it lies within the conduction band."]}, {"from_charge": "−1", "to_charge": "−2", "above_valence_edge_in_hse06_ev": 4.81, "below_conduction_edge_in_hse06_ev": 0.19}, {"from_charge": "−2", "to_charge": "−3", "above_valence_edge_in_hse06_ev": 5.27, "below_conduction_edge_in_hse06_ev": -0.27, "notes_on_hse06": ["Here it lies within the conduction band."]}, {"from_charge": "−3", "to_charge": "−2", "above_valence_edge_in_hse06_ev": 1.68, "below_conduction_edge_in_hse06_ev": 3.32}], "u_by_charge_in_hse06_ev": {"0": 0.41, "−1": -0.2, "−2": 1.37}, "gained_by_the_glass_itself_in_hse06_ev": 0.11, "gained_by_the_glass_itself_in_r2scan_ev": 0.11, "states_in_hse06": [{"charge": "+1", "unpaired_electrons": 2, "carriers": "on or beside the defect", "lowest_of_the_charges_tried_at_fermi_levels": "below 2.22 eV", "formation_energy_in_hse06_ev": 1.44, "formation_energy_in_r2scan_ev": 2.14, "correction_included_in_hse06_ev": 0.2, "bonds_of_the_added_N": "O at 1.23, Al at 1.98, Mg at 2.13 Å", "new_bonds_between_anions": ["O73–N106 at 1.23 Å"], "atoms_with_most_spin": [{"atom": "N106", "spin": 1.04}, {"atom": "O73", "spin": 0.8, "from_the_added_atom_angstrom": 1.2, "bonds": "N at 1.23 Å"}], "other_minima": [{"uncorrected_energy_over_this_in_hse06_ev": 0.31, "unpaired_electrons": 0}], "unpaired_electrons_tried_in_either_method": [0, 2], "starts": {"HSE06": 2, "r²SCAN": 26}, "largest_force_ev_per_angstrom": 0.028, "relaxed_positions_of_atoms_that_moved_over_0.15_angstrom": {"Al1": [5.46, 6.33, 8.67], "Al2": [3.57, 5.4, 2.37], "Al4": [10.93, 7.52, 4.24], "Al5": [8.61, 6.85, 9.42], "Al8": [7.87, 10.36, 2.22], "Al9": [3.37, 0.85, 5.87], "Al10": [0.91, 5.31, 6.72], "Al11": [5.21, 0.49, 8.35], "Al12": [5.53, 11.39, 3.28], "Al14": [6.85, 5.76, 2.67], "Al15": [4.85, 3.08, 4.26], "Al17": [3.9, 3.91, 7.17], "Al23": [10.21, 8.4, 7.29], "Al27": [6.43, 8.33, 3.31], "Al29": [7.03, 2.01, 6.31], "Al30": [5.31, 3.63, 1.25], "Mg31": [6.43, 8.33, 0.26], "Mg32": [4.6, 9.11, 6.06], "Mg33": [8.76, 10.17, 4.91], "Mg34": [3.15, 8.37, 3.77], "Mg35": [9.74, 4.6, 3.2], "Mg37": [7.6, 2.44, 3.15], "Mg39": [9.42, 1.1, 7.16], "Mg40": [8.38, 6.92, 5.09], "Mg41": [8.28, 4.13, 0.38], "Mg42": [4.44, 10.09, 1.02], "Mg43": [0.56, 5.84, 1.01], "Mg44": [6.65, 3.44, 8.6], "Mg45": [2.25, 2.87, 2.37], "O46": [10.62, 10.77, 4.56], "O50": [1.44, 8.16, 4.75], "O51": [3.43, 6.46, 3.79], "O53": [3.21, 3.98, 3.55], "O54": [4.82, 10.58, 7.22], "O55": [6.46, 3.76, 10.43], "O56": [7.92, 4.44, 2.3], "O58": [11.29, 4.49, 1.97], "O61": [0.12, 3.76, 7.14], "O62": [2.65, 5.15, 6.75], "O63": [7.06, 7.32, 1.89], "O65": [8.2, 8.92, 3.39], "O68": [2.83, 10.17, 5.68], "O70": [8.32, 11.21, 6.49], "O71": [6.58, 3.08, 4.97], "O72": [2.8, 2.41, 6.52], "O73": [6.64, 8.05, 6.73], "O74": [3.57, 3.93, 0.98], "O76": [3.8, 6.32, 9.33], "O77": [6.89, 10.22, 9.39], "O78": [8.59, 9.2, 0.88], "O80": [0.97, 5.54, 4.92], "O81": [8.27, 5.41, 6.23], "O83": [8.26, 2.88, 7.4], "O84": [9.68, 8.28, 5.59], "O85": [5.05, 8.94, 4.21], "O86": [0.18, 1.29, 6.02], "O88": [6.13, 9.87, 2.02], "O90": [9.79, 3.11, 10.51], "O91": [4.51, 4.34, 5.5], "O92": [5.5, 2.54, 2.61], "O94": [6.64, 6.56, 4.24], "O96": [9.37, 6.56, 0.59], "O97": [6.82, 7.0, 9.53], "O99": [0.15, 6.47, 7.68], "O101": [5.32, 5.2, 2.11], "O102": [5.75, 2.02, 7.59], "O105": [10.91, 8.1, 2.26], "N106": [5.59, 7.52, 7.1]}}, {"charge": "0", "unpaired_electrons": 1, "carriers": "on or beside the defect", "lowest_of_the_charges_tried_at_fermi_levels": "above 2.22 eV and below 2.53 eV", "formation_energy_in_hse06_ev": 3.66, "formation_energy_in_r2scan_ev": 3.49, "bonds_of_the_added_N": "O at 1.37, Al at 1.87, Mg at 1.95 Å", "new_bonds_between_anions": ["O73–N106 at 1.37 Å"], "atoms_with_most_spin": [{"atom": "N106", "spin": 0.62}, {"atom": "O73", "spin": 0.31, "from_the_added_atom_angstrom": 1.4, "bonds": "N at 1.37, Mg at 1.99, Mg at 2.22 Å"}], "unpaired_electrons_tried_in_either_method": [1, 3], "starts": {"HSE06": 1, "r²SCAN": 40}, "largest_force_ev_per_angstrom": 0.04, "relaxed_positions_of_atoms_that_moved_over_0.15_angstrom": {"Al1": [5.48, 6.34, 8.55], "Al2": [3.58, 5.55, 2.42], "Al4": [10.87, 7.53, 4.26], "Al5": [8.59, 6.86, 9.41], "Al9": [3.33, 0.78, 5.84], "Al10": [0.9, 5.32, 6.71], "Al11": [5.18, 0.47, 8.35], "Al12": [5.45, 11.07, 3.45], "Al14": [6.85, 5.8, 2.63], "Al15": [4.91, 3.04, 4.28], "Al17": [3.88, 3.88, 7.15], "Al23": [10.19, 8.42, 7.29], "Al27": [6.49, 8.35, 3.25], "Al29": [7.04, 2.0, 6.35], "Al30": [5.31, 3.71, 1.26], "Mg31": [6.4, 8.3, 0.23], "Mg32": [5.34, 9.12, 6.12], "Mg33": [8.76, 10.18, 4.88], "Mg35": [9.7, 4.64, 3.22], "Mg37": [7.55, 2.46, 3.13], "Mg39": [9.42, 1.08, 7.17], "Mg41": [8.29, 4.14, 0.37], "Mg42": [4.46, 10.1, 1.01], "Mg43": [0.57, 5.86, 1.0], "Mg44": [6.63, 3.41, 8.63], "Mg45": [2.23, 2.97, 2.36], "O46": [10.59, 10.81, 4.54], "O50": [1.36, 8.17, 4.81], "O51": [3.48, 6.6, 3.87], "O53": [3.14, 4.14, 3.52], "O54": [4.79, 10.56, 7.22], "O55": [6.47, 3.77, 10.45], "O56": [7.91, 4.48, 2.28], "O58": [11.24, 4.51, 1.96], "O60": [9.06, 8.49, 8.68], "O61": [0.12, 3.76, 7.14], "O62": [2.63, 5.13, 6.73], "O63": [7.13, 7.34, 1.84], "O65": [8.23, 8.96, 3.36], "O70": [8.31, 11.19, 6.49], "O71": [6.59, 3.06, 5.04], "O72": [2.79, 2.36, 6.51], "O73": [6.81, 7.88, 6.63], "O74": [3.58, 3.92, 0.95], "O76": [3.81, 6.32, 9.32], "O77": [6.88, 10.21, 9.38], "O78": [8.64, 9.24, 0.87], "O80": [0.96, 5.56, 4.92], "O84": [9.63, 8.32, 5.61], "O85": [5.21, 9.26, 4.19], "O88": [6.17, 9.79, 1.94], "O90": [9.8, 3.11, 10.5], "O91": [4.49, 4.31, 5.47], "O94": [6.59, 6.65, 4.17], "O96": [9.39, 6.58, 0.57], "O97": [6.81, 6.97, 9.53], "O99": [0.14, 6.49, 7.65], "O101": [5.29, 5.36, 2.01], "O102": [5.77, 1.98, 7.62], "O104": [5.48, 4.74, 7.77], "O105": [10.9, 8.09, 2.27], "N106": [5.59, 7.4, 7.01]}}, {"charge": "−1", "unpaired_electrons": 2, "carriers": "on or beside the defect", "formation_energy_in_hse06_ev": 6.29, "formation_energy_in_r2scan_ev": 5.16, "correction_included_in_hse06_ev": 0.08, "bonds_of_the_added_N": "Al at 1.88, Mg at 2.12 Å", "atoms_with_most_spin": [{"atom": "N106", "spin": 1.84}], "other_minima": [{"uncorrected_energy_over_this_in_hse06_ev": 0.29, "unpaired_electrons": 0}], "unpaired_electrons_tried_in_either_method": [0, 2], "starts": {"HSE06": 3, "r²SCAN": 38}, "largest_force_ev_per_angstrom": 0.007, "relaxed_positions_of_atoms_that_moved_over_0.15_angstrom": {"Al1": [5.37, 6.44, 8.62], "Al27": [6.33, 8.13, 4.0], "Mg31": [6.4, 8.28, 0.62], "Mg32": [6.61, 9.61, 6.87], "Mg41": [8.46, 4.35, 0.54], "Mg44": [6.82, 3.7, 8.69], "O46": [10.45, 10.9, 4.87], "O55": [6.61, 3.96, 10.52], "O56": [7.81, 4.54, 2.44], "O58": [10.88, 4.6, 1.91], "O63": [7.07, 7.53, 2.38], "O65": [8.85, 9.31, 3.04], "O73": [7.34, 8.69, 5.31], "O76": [3.76, 6.29, 9.35], "O77": [6.9, 10.31, 8.9], "O78": [8.3, 9.09, 0.64], "O84": [9.9, 7.99, 5.89], "O85": [5.0, 9.23, 3.91], "O94": [6.49, 6.35, 4.47], "O96": [9.08, 6.45, 0.64], "O97": [6.69, 7.06, 9.62], "O99": [0.67, 6.63, 7.98], "O102": [5.68, 2.27, 7.68], "O105": [10.83, 8.04, 1.7], "N106": [5.54, 7.86, 7.4]}}, {"charge": "−2", "unpaired_electrons": 1, "carriers": "on or beside the defect", "lowest_of_the_charges_tried_at_fermi_levels": "above 2.53 eV and below 3.80 eV", "formation_energy_in_hse06_ev": 8.72, "formation_energy_in_r2scan_ev": 6.69, "correction_included_in_hse06_ev": 0.45, "bonds_of_the_added_N": "Al at 1.82, Mg at 2.02, Mg at 2.03 Å", "atoms_with_most_spin": [{"atom": "N106", "spin": 0.9}], "unpaired_electrons_tried_in_either_method": [1], "starts": {"HSE06": 1, "r²SCAN": 31}, "largest_force_ev_per_angstrom": 0.006, "relaxed_positions_of_atoms_that_moved_over_0.15_angstrom": {"Al1": [5.24, 6.55, 8.53], "Al4": [10.87, 7.32, 4.56], "Al11": [5.13, 0.72, 8.25], "Al14": [6.73, 5.85, 2.87], "Al22": [2.77, 4.95, 4.85], "Al25": [9.29, 4.42, 7.15], "Al28": [11.29, 3.91, 11.13], "Al30": [5.56, 3.94, 1.22], "Mg31": [6.39, 8.28, 0.53], "Mg32": [6.27, 9.28, 6.94], "Mg35": [9.49, 4.65, 3.69], "Mg36": [5.05, 6.12, 5.64], "Mg41": [8.66, 4.38, 0.86], "Mg42": [4.4, 10.12, 0.87], "Mg43": [0.41, 5.86, 1.07], "Mg44": [6.95, 4.01, 8.62], "Mg45": [3.23, 2.64, 2.17], "O50": [1.34, 8.08, 4.61], "O51": [3.6, 6.46, 4.18], "O52": [3.12, 3.43, 8.7], "O53": [2.8, 4.23, 3.23], "O54": [4.92, 10.68, 7.11], "O55": [6.85, 4.1, 10.52], "O56": [7.71, 4.48, 2.59], "O58": [10.55, 4.61, 1.93], "O66": [1.29, 4.78, 10.26], "O69": [9.33, 2.72, 3.78], "O71": [6.75, 2.82, 4.96], "O73": [7.39, 8.72, 5.48], "O74": [3.91, 3.79, 0.67], "O75": [3.94, 0.88, 9.53], "O76": [3.67, 6.34, 9.39], "O77": [6.87, 10.28, 8.88], "O80": [1.01, 5.42, 5.1], "O81": [9.02, 5.12, 5.63], "O84": [9.91, 7.91, 5.91], "O89": [1.19, 1.42, 3.27], "O92": [5.39, 2.84, 2.59], "O94": [6.56, 6.54, 4.46], "O95": [2.51, 6.5, 1.4], "O96": [9.07, 6.41, 0.52], "O99": [0.71, 6.59, 7.96], "O102": [5.63, 2.32, 7.58], "O103": [8.53, 5.42, 8.4], "O104": [5.4, 4.92, 7.79], "O105": [10.72, 8.14, 1.69], "N106": [5.16, 7.59, 7.04]}}, {"charge": "−3", "unpaired_electrons": 0, "lowest_of_the_charges_tried_at_fermi_levels": "above 3.80 eV", "formation_energy_in_hse06_ev": 12.52, "formation_energy_in_r2scan_ev": 9.67, "correction_included_in_hse06_ev": 1.37, "bonds_of_the_added_N": "Al at 1.76, Mg at 1.95, Mg at 1.95, Mg at 2.26 Å", "other_minima": [{"uncorrected_energy_over_this_in_hse06_ev": 0.22, "unpaired_electrons": 0}], "unpaired_electrons_tried_in_either_method": [0], "starts": {"HSE06": 2, "r²SCAN": 13}, "largest_force_ev_per_angstrom": 0.029, "relaxed_positions_of_atoms_that_moved_over_0.15_angstrom": {"Al1": [5.38, 6.43, 8.53], "Al4": [10.74, 7.27, 4.62], "Al5": [8.34, 6.84, 9.42], "Al7": [3.01, 4.79, 9.81], "Al11": [5.08, 0.64, 8.22], "Al16": [1.0, 9.51, 5.55], "Al22": [2.74, 4.97, 4.88], "Al25": [9.24, 4.45, 7.13], "Al27": [6.78, 8.37, 3.83], "Al28": [11.31, 3.93, 11.08], "Al30": [5.58, 3.93, 1.24], "Mg31": [6.41, 8.28, 0.54], "Mg32": [6.18, 9.14, 6.94], "Mg33": [8.55, 10.28, 4.88], "Mg35": [9.46, 4.72, 3.73], "Mg36": [5.1, 6.14, 5.58], "Mg37": [7.6, 2.42, 3.15], "Mg40": [7.83, 6.95, 5.97], "Mg41": [8.7, 4.35, 0.89], "Mg42": [4.42, 10.15, 0.89], "Mg43": [0.38, 5.84, 1.21], "Mg44": [6.98, 3.94, 8.71], "Mg45": [3.23, 2.67, 2.15], "O47": [2.43, 9.4, 2.36], "O49": [1.88, 8.81, 10.11], "O50": [1.25, 8.03, 4.66], "O51": [3.59, 6.48, 4.22], "O52": [2.98, 3.4, 8.68], "O53": [2.8, 4.26, 3.23], "O54": [4.81, 10.52, 7.14], "O55": [6.91, 3.99, 10.6], "O56": [7.72, 4.48, 2.61], "O58": [10.54, 4.52, 1.93], "O64": [9.73, 6.73, 3.3], "O66": [1.33, 4.84, 10.31], "O70": [8.27, 11.27, 6.6], "O71": [6.74, 2.83, 4.96], "O73": [7.32, 8.89, 5.42], "O74": [3.95, 3.79, 0.62], "O75": [3.93, 0.87, 9.52], "O76": [3.7, 6.37, 9.36], "O77": [6.85, 10.25, 8.86], "O80": [0.96, 5.39, 5.12], "O81": [8.91, 5.25, 5.66], "O82": [0.71, 10.62, 1.05], "O83": [8.29, 2.95, 7.45], "O84": [9.71, 7.88, 5.92], "O89": [1.19, 1.44, 3.28], "O92": [5.34, 2.85, 2.62], "O94": [6.58, 6.59, 4.39], "O95": [2.55, 6.56, 1.43], "O96": [9.11, 6.38, 0.54], "O97": [6.62, 6.98, 9.73], "O98": [1.83, 1.99, 0.69], "O99": [0.66, 6.6, 7.91], "O102": [5.58, 2.2, 7.5], "O103": [8.5, 5.4, 8.43], "O104": [5.29, 4.68, 8.09], "O105": [10.71, 8.22, 1.5], "N106": [5.84, 7.21, 7.03]}}]}